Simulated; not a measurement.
{"formula": "Ba3Sn9Bi2", "space_group": "Immm", "property": "electric field gradients and quadrupole couplings", "method": {"name": "r²SCAN", "program": "dft", "known_error": "In our tests on 74 crystals, 83 quadrupole couplings of various elements lay typically 10% from the measured ones, and within 25% four times in five, though small ones can be far off."}, "notes": ["The gradients are for atoms at rest. Vzz is the tensor's principal value of largest size. A coupling is the size of eQVzz/h, for the isotope's tabulated quadrupole moment Q (Stone, IAEA, INDC(NDS)-0833, 2021, and for Bi arXiv:2503.19488). A site's number counts its element's sites in the structure's order. The gradients are calculated with harder PAW data than usual, which can change the gradients at elements other than Bi by about a tenth.", "Spin–orbit coupling is left out, which can move the gradients at and beside Sn and Bi. In our tests it moved some heavy elements' by next to nothing, and Bi's in Bi₂Se₃ by over half.", "The remaining notes are on the crystal's structure and ground state.", "r²SCAN puts grey tin, the reference for Sn, about 0.1 eV per atom too far below white tin, the metal (against the real difference in Mehl et al., arXiv:2010.07168). So a metal's formation energy can be about 0.1 eV too high for each Sn atom, as our fit to measured intermetallics also finds, with a wide scatter. That changes its energy above the hull only where elemental Sn is a competing phase."], "values": {"sites": {"Ba1": {"Vzz_1e21_V_per_m2": -5.97, "asymmetry": 0.48, "isotope": "137Ba", "quadrupole_coupling_size_MHz": 34.1, "highest_NQR_line_MHz": 17.7}, "Ba2": {"Vzz_1e21_V_per_m2": 3.17, "asymmetry": 0.43, "isotope": "137Ba", "quadrupole_coupling_size_MHz": 18.1, "highest_NQR_line_MHz": 9.31}, "Sn1": {"Vzz_1e21_V_per_m2": 9.79, "asymmetry": 0.47}, "Sn2": {"Vzz_1e21_V_per_m2": -16.4, "asymmetry": 0.2}, "Sn3": {"Vzz_1e21_V_per_m2": 7.53, "asymmetry": 0.05}, "Bi": {"Vzz_1e21_V_per_m2": -46.6, "asymmetry": 0.15, "Vzz_axis": "along b", "isotope": "209Bi", "quadrupole_coupling_size_MHz": 476, "highest_NQR_line_MHz": 79.1}}}, "structure": {"cell": {"a": 5.255, "b": 10.416, "c": 16.793}, "sites": [["Ba", "2a", 0, 0, 0], ["Ba", "4i", 0, 0, 0.3081], ["Sn", "2d", 0.5, 0, 0.5], ["Sn", "8l", 0, 0.271, 0.1373], ["Sn", "8l", 0, 0.358, 0.3248], ["Bi", "4h", 0, 0.2262, 0.5]], "relaxed_in": "r²SCAN", "starting_structure": "a calculated one from the Alexandria database"}, "ground_state": {"method": "r²SCAN", "program": "dft", "energy_above_hull_meV_per_atom": 128, "magnetic_order": "none"}, "notes_on_the_results": {"notes": ["By Löwdin's projections, Bi's p orbital along the axis of Vzz holds 1.23 electrons, and the two across it 0.98 each on average. These counts move charge from anions to cations, so they compare only between sites with like neighbours, and to about 0.03 electron. In our tests such counts followed large changes of a gradient, but not always those of about 10%.", "At Ba1, Ba2, Sn1, Sn2 and Sn3, a coarser mesh of k-points may change the gradient by up to a quarter, or by 0.04 × 10²¹ V/m² where it is small."]}, "run_times": {"this_property": ["r²SCAN single point with electric field gradients, 2 runs (14 atoms, 800 eV cutoff): 60 s (225 k-points) and 81 s (384 k-points) on 16 vCPUs (AMD EPYC).", "r²SCAN single point (14 atoms, 225 k-points): 25 s on 16 vCPUs (AMD EPYC).", "Together these used 44 vCPU-minutes."]}}